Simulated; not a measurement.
{"formula": "Sr2Au4GeSi3", "space_group": "P-4m2", "property": "electric field gradients and quadrupole couplings", "method": {"name": "r²SCAN", "program": "dft", "known_error": "These runs use's own PAW data, which differ from the ground state's."}, "notes": ["The gradients are for atoms at rest. Vzz is the tensor's principal value of largest size. A coupling is the size of eQVzz/h, for the isotope's tabulated quadrupole moment Q (Stone, IAEA, INDC(NDS)-0833, 2021). A site's number counts its element's sites in the structure's order.", "Spin–orbit coupling is left out, which can move the gradients at and beside Au. In our tests it moved some heavy elements' by next to nothing, and Bi's in Bi₂Se₃ by over half."], "caution": "Some of these results are doubtful; see the notes after them.", "structure": {"cell": {"a": 4.422, "c": 10.414}, "sites": [["Sr", "2g", 0, 0.5, 0.2481], ["Au", "1a", 0, 0, 0], ["Au", "1b", 0.5, 0.5, 0], ["Au", "2g", 0, 0.5, 0.6337], ["Ge", "1c", 0.5, 0.5, 0.5], ["Si", "1d", 0, 0, 0.5], ["Si", "2g", 0, 0.5, 0.8713]], "relaxed_in": "r²SCAN", "starting_structure": "a calculated one from the Alexandria database"}, "values": {"sites": {"Sr": {"Vzz_1e21_V_per_m2": 2.12, "asymmetry": 0.17, "isotope": "87Sr", "quadrupole_coupling_size_MHz": 15.6, "highest_NQR_line_MHz": 2.6}, "Au1": {"Vzz_1e21_V_per_m2": -7.07, "asymmetry": 0.0, "Vzz_axis": "along c", "isotope": "197Au", "quadrupole_coupling_size_MHz": 93.5, "highest_NQR_line_MHz": 46.7}, "Au2": {"Vzz_1e21_V_per_m2": -7.09, "asymmetry": 0.0, "Vzz_axis": "along c", "isotope": "197Au", "quadrupole_coupling_size_MHz": 93.7, "highest_NQR_line_MHz": 46.9}, "Au3": {"Vzz_1e21_V_per_m2": -7.65, "asymmetry": 0.61, "Vzz_axis": "along c (towards a neighbouring Si)", "isotope": "197Au", "quadrupole_coupling_size_MHz": 101, "highest_NQR_line_MHz": 53.7}, "Ge": {"Vzz_1e21_V_per_m2": -8.97, "asymmetry": 0.0, "isotope": "73Ge", "quadrupole_coupling_size_MHz": 42.5, "highest_NQR_line_MHz": 7.09}, "Si1": {"Vzz_1e21_V_per_m2": -2.98, "asymmetry": 0.0}, "Si2": {"Vzz_1e21_V_per_m2": 0.14, "asymmetry": 0.16}}}, "ground_state": {"method": "r²SCAN", "program": "dft", "energy_above_hull_meV_per_atom": 36, "magnetic_order": "none"}, "notes_on_the_results": {"notes": ["At Au3, a coarser mesh of k-points changes the gradient by 5%.", "By Löwdin's projections in the DFT code, Au1's d orbitals hold 9.58 electrons, and dxy + dx²−y² − (dxz + dyz)/2 − dz² is +0.01, with z along the axis of Vzz; Au2's d orbitals hold 9.57 electrons, and dxy + dx²−y² − (dxz + dyz)/2 − dz² is +0.01, with z along the axis of Vzz; Au3's d orbitals hold 9.51 electrons, and dxy + dx²−y² − (dxz + dyz)/2 − dz² is +0.01, with z along the axis of Vzz. These counts move charge from anions to cations, so they compare only between sites with like neighbours, and to about 0.03 electron. A positive imbalance makes Vzz more positive, but uneven p orbitals, which aren't counted, often outweigh it.", "The gradient at Au1, Au2 and Au3 is less sure than the known error says. Those of linear gold(I) were 11 to 38% too small, and those of square-planar gold(III) up to 1.9 mm/s off, most of all where the measured one is near zero.", "At Sr, Ge, Si1 and Si2, a coarser mesh of k-points may change the gradient by up to a quarter, or by 0.04 × 10²¹ V/m² where it is small."]}, "run_times": {"this_property": ["r²SCAN single point with electric field gradients (10 atoms, 1,960 k-points): 2.5 min on 4 vCPUs (Intel Xeon).", "r²SCAN single point with electric field gradients on a coarser k-mesh as a check (10 atoms, 968 k-points): 80 s on 4 vCPUs (Intel Xeon).", "r²SCAN single point (10 atoms, 432 k-points): 39 s on 4 vCPUs (AMD EPYC).", "Together these used 18 vCPU-minutes."]}}